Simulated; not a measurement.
{"formula": "C18H36Cl4N8O6Pt", "space_group": "P-1", "property": "relaxed structure and formation energy", "method": {"name": "r²SCAN+rVV10", "program": "dft", "known_error": "On molecular and organic crystals with hydrogen in our tests, none with a Hubbard U, it put 14 formation energies 0.1 eV per atom below their measured enthalpies, and made volumes 5% too small, on average. Its competing phases and elements may have used any of our builds. Put on one zero, their energies agreed within 0.13 meV per atom in nine of ten, but about one magnetic run in fifty ended in another state."}, "notes": ["DFT took every step of the relaxation. No distortion of lower symmetry was looked for, except any that an order of spins or orbitals brings, so the crystal may be unstable against one.", "The values with spin–orbit coupling rest on a further run, with no atom moved. All the others leave it out.", "The hull is built from a list of measured and predicted phases of these elements, in the same method. Most of those were relaxed by a learned potential and then loosely by DFT, which in a few left the potential's cell as it was.", "In our tests the cohesive energies of 22 transition metals missed by 0.4 eV per atom on average, and a compound carries its elements' errors in proportion.", "The formation energy leaves out zero-point energy, which matters with so much hydrogen, and in our tests those of compounds rich in N–H bonds lay 0.06 to 0.19 eV per atom below their measured enthalpies.", "The cohesive energy is relative to free atoms, and not to free molecules.", "An organic compound can lie far above the hull and still keep, since its bonds change only over high barriers.", "The groups are judged by their atoms' distances, and leave out bonds to metals.", "A label such as N1 counts that element's sites, in the structure's order.", "The formation energy is relative to N₂ molecules, H₂ molecules, fcc Pt, graphite, O₂ molecules and Cl₂ molecules.", "Our list of phases has no other structure of this formula, so none was compared.", "In a crystal of molecules, the gap in r²SCAN+rVV10 was typically 35 to 45% narrower than by G₀W₀ in our tests."], "caution": "Some of these results are doubtful; see the notes after them.", "structure": {"cell": {"a": 6.885, "b": 8, "c": 13.722, "alpha": 104.74, "beta": 98.55, "gamma": 95.78}, "sites": [["N", "2i", 0.1913, 0.4978, 0.7563], ["N", "2i", 0.2077, 0.9755, 0.1139], ["N", "2i", 0.323, 0.7871, 0.4631], ["N", "2i", 0.4233, 0.0234, 0.2904], ["H", "2i", -0.0305, 0.541, 0.393], ["H", "2i", -0.0475, 0.6151, 0.7051], ["H", "2i", 0.191, 0.3442, 0.8553], ["H", "2i", 0.1624, 1.0002, 0.5569], ["H", "2i", 0.1837, 0.0355, 0.6922], ["H", "2i", 0.1778, 0.6673, 0.6642], ["H", "2i", 0.2262, 0.183, 0.4264], ["H", "2i", 0.2132, 0.0673, 0.1814], ["H", "2i", 0.2749, 0.7174, 0.9666], ["H", "2i", 0.2943, 0.5953, 0.0578], ["H", "2i", 0.3164, 0.1864, 0.6443], ["H", "2i", 0.241, 0.6671, 0.3238], ["H", "2i", 0.363, 0.3543, 0.3959], ["H", "2i", 0.3568, 0.3669, 0.5259], ["H", "2i", 0.4315, 0.6986, 0.821], ["H", "2i", 0.4635, 0.4943, 0.8446], ["H", "2i", 0.5125, 0.7142, 0.0382], ["H", "2i", 0.478, 0.5222, 0.7222], ["Pt", "1a", 0, 0, 0], ["C", "2i", 0.0972, 0.3838, 0.7955], ["C", "2i", 0.0813, 0.563, 0.6783], ["C", "2i", 0.2623, 0.0478, 0.6303], ["C", "2i", 0.3287, 0.8658, 0.1214], ["C", "2i", 0.361, 0.2786, 0.4518], ["C", "2i", 0.3545, 0.7137, 0.0401], ["C", "2i", 0.4031, 0.5573, 0.7877], ["C", "2i", 0.4349, 0.9494, 0.632], ["C", "2i", 0.4605, 0.8129, 0.5427], ["O", "2i", 0.0813, 0.6768, 0.2311], ["O", "2i", 0.3535, 0.6657, 0.3794], ["O", "2i", 0.4523, 0.8823, 0.2097], ["Cl", "2i", 0.1219, 0.2974, 0.0578], ["Cl", "2i", 0.2091, 0.9672, 0.8802]], "relaxed_in": "r²SCAN+rVV10", "before_relaxation": {"source": "a measured one from the Crystallography Open Database", "space_group": "P-1", "cell": {"a": 6.901, "b": 8.303, "c": 14.177, "alpha": 101.02, "beta": 99.35, "gamma": 96.68}, "sites": [["N", "2i", 0.184, 0.4856, 0.7427], ["N", "2i", 0.2064, 0.9716, 0.111], ["N", "2i", 0.3392, 0.7967, 0.4836], ["N", "2i", 0.4196, 0.0175, 0.2825], ["H", "2i", 0.0063, 0.5494, 0.386], ["H", "2i", 0.0683, 0.6377, 0.661], ["H", "2i", 0.1453, 0.3629, 0.8397], ["H", "2i", 0.1821, 0.9847, 0.5816], ["H", "2i", 0.2019, 0.0385, 0.6909], ["H", "2i", 0.2069, 0.5277, 0.6161], ["H", "2i", 0.2078, 0.1621, 0.4142], ["H", "2i", 0.2146, 0.0352, 0.1511], ["H", "2i", 0.2763, 0.728, 0.9968], ["H", "2i", 0.2885, 0.6453, 0.0687], ["H", "2i", 0.2956, 0.1391, 0.6303], ["H", "2i", 0.3055, 0.6956, 0.3629], ["H", "2i", 0.3069, 0.2859, 0.3775], ["H", "2i", 0.3353, 0.3299, 0.478], ["H", "2i", 0.3902, 0.6645, 0.8013], ["H", "2i", 0.4063, 0.5105, 0.854], ["H", "2i", 0.4664, 0.729, 0.0372], ["H", "2i", 0.4709, 0.507, 0.7465], ["Pt", "1a", 0, 0, 0], ["C", "2i", 0.0648, 0.399, 0.783], ["C", "2i", 0.1121, 0.5317, 0.6526], ["C", "2i", 0.2592, 0.0353, 0.6346], ["C", "2i", 0.3254, 0.87, 0.1238], ["C", "2i", 0.3441, 0.2561, 0.427], ["C", "2i", 0.3501, 0.7223, 0.0517], ["C", "2i", 0.3898, 0.5479, 0.7873], ["C", "2i", 0.4401, 0.9518, 0.6426], ["C", "2i", 0.4734, 0.8253, 0.5615], ["O", "2i", 0.1094, 0.6556, 0.2491], ["O", "2i", 0.3825, 0.6801, 0.4093], ["O", "2i", 0.4531, 0.8862, 0.2089], ["Cl", "2i", 0.1397, 0.2774, 0.0393], ["Cl", "2i", 0.1985, 0.9511, 0.8843]]}}, "values": {"formation_energy_eV_per_atom": -0.262, "energy_above_hull_meV_per_atom": 299, "cohesive_energy_eV_per_atom": 4.23, "band_gap_eV": 2.32, "gap_is_direct": true, "least_direct_gap_eV": 2.32, "density_g_per_cm3": 1.85, "volume_Å3_per_atom": 9.8, "magnetic_order": "none", "formation_energy_with_spin_orbit_eV_per_atom": -0.263, "band_gap_with_spin_orbit_eV": 2.36, "least_direct_gap_with_spin_orbit_eV": 2.36, "covalent_groups_of_non_metals_per_formula_unit": {"C3H7NO": 2, "C6H11N3O2": 2}, "dimensions_of_bonding": 0, "is_polar": false, "nearest_neighbours_Å": {"H–O": 1.01, "N–H": 1.02, "H–C": 1.08, "C–O": 1.24, "N–C": 1.28, "N–Pt": 2.02, "Pt–Cl": 2.32}, "neighbours": {"N1": "3 C (1 at 1.33 and 2 at 1.45 Å)", "N2": "1 H at 1.02 Å, 1 C at 1.28 Å and 1 Pt at 2.02 Å (C–N–Pt 134°)", "N3 and N4": "1 C at 1.29 Å and 1 O at 1.36 to 1.42 Å (C–N–O 110 to 114°)", "H1, H2, H3, H4, H5, H6, H7, H9, H10, H11, H13, H14, H15, H16, H17 and H18": "1 C at 1.08 to 1.10 Å", "H8": "1 N at 1.02 Å, with 1 N to the side at 2.04 Å (N–H···N 109°)", "H12": "1 O at 1.01 Å, facing 1 O at 1.58 Å (O–H···O 174°)", "Pt": "2 N at 2.02 Å (180° apart) and 4 Cl (2 at 2.32 and 2 at 2.33 Å) [PtN₂Cl₄ octahedron, angles 85 to 95°]", "C1": "1 H at 1.10 Å, 1 O at 1.24 Å and 1 N at 1.33 Å (O–C–N 125°)", "C2 and C7": "3 H at 1.09 Å and 1 N at 1.45 Å", "C3, C5 and C6": "3 H at 1.08 to 1.09 Å and 1 C at 1.47 to 1.49 Å", "C4": "1 N at 1.28 Å, 1 O at 1.34 Å and 1 C at 1.47 Å", "C8 and C9": "1 N at 1.29 Å and 2 C at 1.47 to 1.49 Å", "O1": "1 C at 1.24 Å", "O2": "1 H at 1.01 Å and 1 N at 1.36 Å", "O3": "1 C at 1.34 Å and 1 N at 1.42 Å (C–O–N 113°)", "Cl1 and Cl2": "1 Pt at 2.32 to 2.33 Å"}, "lowest_mixture_of_other_formulas": [{"formula": "NH4Cl", "space_group": "P-43m", "share_of_atoms": 0.329, "formation_energy_eV_per_atom": -0.706, "structure_is_from": "the Materials Project"}, {"formula": "(NH4)2CO3·H2O", "space_group": "Pnma", "share_of_atoms": 0.233, "formation_energy_eV_per_atom": -0.855, "structure_is_from": "OQMD"}, {"formula": "C", "share_of_atoms": 0.233}, {"formula": "NH3·H2O", "space_group": "Pbca", "share_of_atoms": 0.192, "formation_energy_eV_per_atom": -0.675}, {"formula": "Pt", "share_of_atoms": 0.014}], "energy_above_that_mixture_meV_per_atom": 299}, "measured": ["The calculation began from the structure of COD 4300046 (Inorganic Chemistry, 2000, doi:10.1021/ic990552m)."], "notes_on_the_results": {"notes": ["The crystal's relaxation moved far from the starting structure.", "Its volume ends 8% smaller than in the measured structure from which it began. The calculation leaves out thermal and zero-point expansion.", "The strongest bonds, judged by their lengths, form separate PtC₁₂O₄N₆H₂₂Cl₄ and C₃H₇ON groups, and the shortest contact between those is H–O at 1.58 Å. Between atoms other than H it is O–O at 2.58 Å.", "No moments survive from a start with parallel spins.", "The band gap is direct, at the zone-boundary point k = (0.5, 0, 0). Here k is in the reciprocal axes of the conventional cell."]}, "run_times": {"relaxation_and_ground_state": ["The learned potential PET-MAD, first guess at the structure, which DFT may not use (73 atoms): 40 s on 4 vCPUs (Intel Xeon).", "r²SCAN+rVV10 single point, 3 runs (73 atoms): from 9 s (12 k-points) to 15 s (18 k-points, spin-polarised) on 16 vCPUs, summing to 38 s.", "r²SCAN+rVV10 relaxation, 6 runs (73 atoms): from 11 s (18 k-points, 2 steps) to 1.8 min (18 k-points, 21 steps) on 16 vCPUs, summing to 5.2 min.", "r²SCAN+rVV10 single point with band energies, 2 runs (73 atoms, 18 k-points): 12 s (bands at 23 k-points) and 96 s (bands at 95 k-points) on 16 vCPUs.", "r²SCAN+rVV10+SOC single point with band energies (73 atoms, 12 k-points, bands at 11 k-points): 19 s on 16 vCPUs (AMD EPYC).", "Together these used 2.2 vCPU-hours."]}}